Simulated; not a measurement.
{"formula": "KIn5Te8", "space_group": "C2/m", "property": "electric field gradients and quadrupole couplings", "method": {"name": "r²SCAN+rVV10", "program": "dft", "known_error": "In our tests on 74 crystals, 83 quadrupole couplings of various elements lay typically 10% from the measured ones, and within 25% four times in five, though small ones can be far off."}, "notes": ["The gradients are for atoms at rest. Vzz is the tensor's principal value of largest size. A coupling is the size of eQVzz/h, for the isotope's tabulated quadrupole moment Q (Stone, IAEA, INDC(NDS)-0833, 2021). A site's number counts its element's sites in the structure's order.", "Spin–orbit coupling is left out, which can move the gradients at and beside In and Te. In our tests it moved some heavy elements' by next to nothing, and Bi's in Bi₂Se₃ by over half.", "The remaining notes are on the crystal's structure and ground state.", "Without spin–orbit coupling, a narrow gap in r²SCAN+rVV10 of a compound of Sb, Te, Hg or Tl can be too wide as well as too narrow."], "caution": "Some of these results are doubtful; see the notes after them.", "structure": {"cell": {"a": 21.483, "b": 4.266, "c": 10.588, "beta": 99.93}, "sites": [["K", "2a", 0, 0, 0], ["In", "2d", 0, 0.5, 0.5], ["In", "4i", 0.1304, 0, 0.3747], ["In", "4i", 0.2293, 0, 0.8441], ["Te", "4i", 0.0891, 0, 0.6114], ["Te", "4i", 0.2543, 0, 0.3418], ["Te", "4i", 0.3402, 0, 0.0396], ["Te", "4i", 0.4442, 0, 0.7443]], "relaxed_in": "r²SCAN+rVV10", "starting_structure": "a guess, made by putting other elements into another crystal's structure, and relaxing or resizing it with learned potentials"}, "values": {"sites": {"K": {"Vzz_1e21_V_per_m2": 1.14, "asymmetry": 0.74, "isotope": "39K", "quadrupole_coupling_size_MHz": 1.66, "highest_NQR_line_MHz": 0.904}, "In1": {"Vzz_1e21_V_per_m2": 4.75, "asymmetry": 0.15, "Vzz_axis": "towards a neighbouring Te", "isotope": "115In", "quadrupole_coupling_size_MHz": 88.7, "highest_NQR_line_MHz": 14.8}, "In2": {"Vzz_1e21_V_per_m2": -8.91, "asymmetry": 0.38, "Vzz_axis": "at 17° to its shortest bond (to Te)", "isotope": "115In", "quadrupole_coupling_size_MHz": 166, "highest_NQR_line_MHz": 27.4}, "In3": {"Vzz_1e21_V_per_m2": 3.43, "asymmetry": 0.31, "Vzz_axis": "at 13° to its shortest bond (to Te)", "isotope": "115In", "quadrupole_coupling_size_MHz": 64.1, "highest_NQR_line_MHz": 10.6}, "Te1": {"Vzz_1e21_V_per_m2": 14.6, "asymmetry": 0.44}, "Te2": {"Vzz_1e21_V_per_m2": 25.6, "asymmetry": 0.93}, "Te3": {"Vzz_1e21_V_per_m2": -8.42, "asymmetry": 0.93}, "Te4": {"Vzz_1e21_V_per_m2": -14.7, "asymmetry": 0.28}}}, "ground_state": {"method": "r²SCAN+rVV10", "program": "dft", "energy_above_hull_meV_per_atom": 35, "magnetic_order": "none"}, "notes_on_the_results": {"notes": ["By Löwdin's projections, In1's p orbital along the axis of Vzz holds 0.55 electrons, and the two across it 0.60 each on average; In2's p orbital along the axis of Vzz holds 0.62 electrons, and the two across it 0.55 each on average; In3's p orbital along the axis of Vzz holds 0.56 electrons, and the two across it 0.58 each on average. These counts move charge from anions to cations, so they compare only between sites with like neighbours, and to about 0.03 electron. In our tests an imbalance of under 0.2 electron followed the gradient poorly.", "Where the asymmetry is near 1, Vzz's sign and axis say little."]}, "run_times": {"this_property": ["r²SCAN+rVV10 single point with electric field gradients (14 atoms, 96 k-points): 20 s on 16 vCPUs (Intel Xeon).", "r²SCAN+rVV10 single point (14 atoms, 96 k-points): 29 s on 16 vCPUs (Intel Xeon).", "Together these used 13 vCPU-minutes."]}}